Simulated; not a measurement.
{"formula": "C2H10AlB5N2O10", "space_group": "Pc", "property": "orbital make-up of the electronic states", "method": {"name": "r²SCAN+rVV10, with Löwdin's projections of the states", "program": "our DFT code", "known_error": "In our tests on 61 crystals, our DFT code and VASP agreed within 0.05 eV on a centre and 1 point on a share nine times in ten, but another choice of orbitals often changes a share by 10 to 60% of itself, and typically moves a centre by 0.1 eV, or by 0.3 for an early metal's d and 0.7 for a metal's p."}, "notes": ["Our DFT code projects the states on free atoms' orbitals, made orthogonal by Löwdin's method, and our own script averages over energy, so counts and shares are approximate.", "A shell's centre is the mean energy of the middle 80% of its filled states, over all its element's atoms, and its marks are the means around their 10% and 90% points. Its count includes its share of the bonds, so a formally empty shell has one too.", "What a shell has below the lowest energy that is counted, as in the 2s bands of N, O and F, is left out, so its count can be short.", "Energies are from the valence-band top, and states are counted down to −12 eV. A shell may have gaps between its marks, so its centre is a mean and needn't be a level. Weight in a distant band can pull a mark far out, and the centre too.", "The shares of the highest filled and the lowest empty state are means over any states that are degenerate with them. Those within 0.3 eV can differ, since a flatter band nearby can outweigh that state.", "The remaining notes are on the crystal's structure and ground state.", "The gap in r²SCAN+rVV10 is typically 20 to 30% too narrow, by our tests."], "caution": "Some of these results are doubtful; see the notes after them.", "values": {"filled_shells": {"N 2p": {"electrons_per_atom": 3.9, "centre_eV": -6.56, "lower_mark_eV": -8.6, "upper_mark_eV": -3.0}, "H 1s": {"electrons_per_atom": 0.6, "centre_eV": -5.72, "lower_mark_eV": -9.2, "upper_mark_eV": -2.8}, "Al 3p": {"electrons_per_atom": 0.7, "centre_eV": -3.71, "lower_mark_eV": -6.2, "upper_mark_eV": -1.0}, "B 2p": {"electrons_per_atom": 1.1, "centre_eV": -4.68, "lower_mark_eV": -7.1, "upper_mark_eV": -2.2}, "C 2p": {"electrons_per_atom": 2.9, "centre_eV": -4.91, "lower_mark_eV": -8.3, "upper_mark_eV": -2.7}, "O 2p": {"electrons_per_atom": 5.0, "centre_eV": -2.74, "lower_mark_eV": -6.8, "upper_mark_eV": -0.4}}, "shares_within_0.3_eV_of_the_valence_band_top_percent": {"O 2p": 97, "B 2p": 1, "the rest": 1}, "shares_within_0.3_eV_of_the_conduction_band_bottom_percent": {"H 1s": 21, "C 2p": 5, "B 2p": 4, "Al 3p": 3, "O 2p": 2, "N 2p": 1, "the rest": 64}, "shares_of_the_highest_filled_state_percent": {"O 2p": 98, "the rest": 1}, "shares_of_the_lowest_empty_state_percent": {"H 1s": 23, "C 2p": 5, "N 2p": 1, "O 2p": 1, "B 2p": 1, "the rest": 69}}, "structure": {"cell": {"a": 6.657, "b": 7.963, "c": 10.382, "beta": 98.04}, "sites": [["N", "2a", 0, 0.1068, 0], ["N", "2a", 0.0525, 0.3129, 0.6808], ["H", "2a", 0.0783, 0.0692, 0.7558], ["H", "2a", 0.0804, 0.4362, 0.7072], ["H", "2a", 0.1519, 0.1141, 0.043], ["H", "2a", 0.1384, 0.2826, 0.6074], ["H", "2a", 0.2591, 0.2128, 0.8336], ["H", "2a", 0.8017, 0.2205, 0.8511], ["H", "2a", 0.9085, 0.1346, 0.0718], ["H", "2a", 0.8992, 0.3048, 0.6435], ["H", "2a", 0.9636, -0.012, 0.9663], ["H", "2a", 0.9856, 0.3561, 0.9359], ["Al", "2a", 0.5016, 0.1953, 0.4801], ["B", "2a", 0.105, 0.262, 0.3686], ["B", "2a", 0.3682, 0.3158, 0.2167], ["B", "2a", 0.5589, 0.12, 0.0944], ["B", "2a", 0.5964, 0.4566, 0.6666], ["B", "2a", 0.7413, 0.2931, 0.2765], ["C", "2a", 0.0998, 0.1976, 0.7926], ["C", "2a", 0.9604, 0.2311, 0.8937], ["O", "2a", 0.169, 0.3202, 0.2572], ["O", "2a", 0.2377, 0.2118, 0.474], ["O", "2a", 0.3749, 0.1781, 0.1217], ["O", "2a", 0.406, 0.4765, 0.1585], ["O", "2a", 0.5387, 0.2799, 0.3271], ["O", "2a", 0.5712, -0.013, 0.4945], ["O", "2a", 0.6296, 0.3056, 0.6107], ["O", "2a", 0.7355, 0.1729, 0.1679], ["O", "2a", 0.7615, 0.4629, 0.2321], ["O", "2a", 0.9022, 0.2482, 0.3795]], "relaxed_in": "r²SCAN+rVV10", "starting_structure": "a measured one from the Crystallography Open Database"}, "ground_state": {"method": "r²SCAN+rVV10", "program": "our DFT code", "energy_above_hull_meV_per_atom": 46, "magnetic_order": "none"}, "notes_on_the_results": {"notes": ["The rest of the states lies in shells that aren't named, such as most elements' outer s, or in no orbital, as between the atoms. At the conduction-band bottom it is so large that the named shells are a poor description."]}, "run_times": {"this_property": ["Our DFT code, r²SCAN+rVV10 single point with density of states (60 atoms, 48 k-points, 378-point k-mesh for the density of states): 3.4 min on 16 vCPUs (AMD EPYC)."]}}